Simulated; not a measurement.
{"formula": "Ca2ZnHfS5", "space_group": "Cmc2_1", "property": "orbital make-up of the electronic states", "method": {"name": "r²SCAN, with Löwdin's projections of the states", "program": "our DFT code", "known_error": "In our tests on 61 crystals, our DFT code and VASP agreed within 0.05 eV on a centre and 1 point on a share nine times in ten, but another choice of orbitals often changes a share by 10 to 60% of itself, and typically moves a centre by 0.1 eV, or by 0.3 for an early metal's d and 0.7 for a metal's p."}, "notes": ["Our DFT code projects the states on free atoms' orbitals, made orthogonal by Löwdin's method, and our own script averages over energy, so counts and shares are approximate.", "A shell's centre is the mean energy of the middle 80% of its filled states, over all its element's atoms, and its marks are the means around their 10% and 90% points. Its count includes its share of the bonds, so a formally empty shell has one too.", "In our tests against measurement (in arXiv:1505.05245 and arXiv:2007.11150), r²SCAN put the d states of Zn and Cd 1.6 to 3.2 eV too high.", "Energies are from the valence-band top, and states are counted down to −17 eV. A shell may have gaps between its marks, so its centre is a mean and needn't be a level. Weight in a distant band can pull a mark far out, and the centre too.", "The shares of the highest filled and the lowest empty state are means over any states that are degenerate with them. Those within 0.3 eV can differ, since a flatter band nearby can outweigh that state.", "The rest of the states lies in shells that aren't named, such as most elements' outer s, or in no orbital, as between the atoms. Most metals' empty p shells aren't projected on, so their neighbours' counts and shares take in part of that weight.", "The empty d shell of Ca is projected on for the shares, and not for the counts.", "The d shell of Ca is wide enough to take in part of the neighbours' states, so its weight in the filled states can be too high.", "These states are calculated without spin–orbit coupling, which would split Hf 5d.", "The remaining notes are on the crystal's structure and ground state.", "The gap in r²SCAN is typically 20 to 30% too narrow, by our tests."], "values": {"filled_shells": {"Zn 3d": {"electrons_per_atom": 10.0, "centre_eV": -6.26, "lower_mark_eV": -6.5, "upper_mark_eV": -5.5}, "Hf 5d": {"electrons_per_atom": 2.6, "centre_eV": null, "lower_mark_eV": null, "upper_mark_eV": -1.7}, "S 3p": {"electrons_per_atom": 5.1, "centre_eV": -2.31, "lower_mark_eV": -4.3, "upper_mark_eV": -0.8}}, "shares_within_0.3_eV_of_the_valence_band_top_percent": {"S 3p": 93, "Zn 3d": 2, "Ca 3d": 1, "Hf 5d": 1, "the rest": 2}, "shares_within_0.3_eV_of_the_conduction_band_bottom_percent": {"Hf 5d": 68, "S 3p": 11, "Ca 3d": 9, "the rest": 12}, "shares_of_the_highest_filled_state_percent": {"S 3p": 95, "Zn 3d": 2, "Ca 3d": 1, "the rest": 2}, "shares_of_the_lowest_empty_state_percent": {"Hf 5d": 66, "Ca 3d": 13, "S 3p": 9, "the rest": 13}}, "structure": {"cell": {"a": 3.786, "b": 16.506, "c": 12.327}, "sites": [["Ca", "4a", 0, 0.0935, 0], ["Ca", "4a", 0, 0.1255, 0.3484], ["Zn", "4a", 0, 0.4407, 0.222], ["Hf", "4a", 0, 0.2172, 0.6355], ["S", "4a", 0, 0.0617, 0.6134], ["S", "4a", 0, 0.2751, 0.9922], ["S", "4a", 0, 0.2958, 0.274], ["S", "4a", 0, 0.3663, 0.6622], ["S", "4a", 0, 0.4998, 0.3865]], "relaxed_in": "r²SCAN", "starting_structure": "a calculated one from the Alexandria database"}, "ground_state": {"method": "r²SCAN", "program": "our DFT code", "energy_above_hull_meV_per_atom": 62, "magnetic_order": "none"}, "notes_on_the_results": {"notes": ["Part of Hf 5d lies far down, among the s bands, which pull its lower mark down to −11.9 eV, and can pull its centre too, which comes out at −3.99 eV, so neither is given as a value."]}, "run_times": {"this_property": ["Our DFT code, r²SCAN single point with density of states, 2 runs (18 atoms, 147 k-points, 1,125-point k-mesh for the density of states): 1.9 to 2.0 min each on 16 vCPUs (AMD EPYC).", "Of these, the runs added for the analysis of the shells (methods run: r²SCAN) used 30 vCPU-minutes.", "Of these, the runs added for the analysis of the band edges (methods run: r²SCAN) used 32 vCPU-minutes.", "A calculation may also rest on runs that weren't added for it."]}}